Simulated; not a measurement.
{"material": "amorphous Si₀.₆Zr₀.₄O₂ on Ge", "family": "amorphous insulators on silicon, germanium and other cubic channels", "design": {"channel": "Ge", "host": "Si", "guest": "Zr", "share": 0.4, "nitrogen": 0}, "what": "one cell of amorphous Si₀.₆Zr₀.₄O₂", "formula": "Zr14O70Si21", "method": "Quenched from the melt with the learned potential PET-MAD, which also gave the vibrations, and relaxed with its cell in r²SCAN (our DFT code). The gap with vibrations is from one snapshot, so its difference from the gap at rest is noisy. A gap is at Γ. It passes over one filled level for every 20 anions, and up to as many empty ones that are spread over fewer than ten atoms. The optical permittivity is from r²SCAN in VASP.", "check_against_measurements": {"summary": "This method failed its check, against internal photoemission from one group on 12 channels and photoemission from seven groups on silicon. Between channels, a change in the insulator's conduction edge over the channel's valence edge was 0.68 eV off (root mean square), where 0.5 was allowed and predicting no change gives 0.70. A change of insulator was 0.69 eV off for electrons, against 0.64, and 0.87 for holes, against 0.92. Without silica, both were about twice as far off as predicting no change. Against internal photoemission, the conduction edges of insulators other than silica lay 0.5 eV too low on silicon, on average, and 0.5 eV too high on germanium. Barriers for holes were 0.7 eV too high on average, and Al₂O₃'s and HfO₂'s on silicon 0.9 to 2.3 eV too high. Nine of the alloy channels weren't compared, SiGe among them. The channel's gap, which the barrier for electrons subtracts, is unchecked, as are the density, the permittivity and the bonds.", "properties": {}}, "caveats": ["By our own rule, a cell is partly crystallised if its cations' strongest Bragg peak is over half a perfect crystal's. Glassy ones have 0.15 to 0.4 of it, and some lie between.", "The hybrid's gaps of these glasses can miss those of real films by about 2 eV either way. Silica's is 9.9 eV against a measured 8.9 (Afanas'ev and Stesmans, 2000)."], "quench_ps": 13.8, "partly_crystallised": false, "density_g_cm3": 2.947, "optical_permittivity_zz": 2.684, "gap_ev": {"r2scan": 5.387, "hse06": 6.549, "dielectric_dependent_pbe0": 8.479, "dielectric_dependent_pbe0_with_vibrations": 8.011}, "cations": {"Si": {"anions_around": 4.0, "median_bond_angstrom": 1.621}, "Zr": {"anions_around": 5.286, "median_bond_angstrom": 2.045}}, "largest_force_left_ev_angstrom": 0.024, "structure_from_learned_potential": {"lattice_angstrom": [[11.889, 0.0, 0.0], [0.0, 11.889, 0.0], [0.0, 0.0, 11.889]], "sites_fractional": [["Si", 0.9911, 0.0808, 0.4843], ["O", 0.8579, 0.5207, 0.2964], ["Si", 0.2621, 0.7102, 0.0211], ["Zr", 0.6878, 0.2928, 0.806], ["Si", 0.9885, 0.4608, 0.8213], ["O", 0.1177, 0.943, 0.0232], ["O", 0.5198, 0.5415, 0.1916], ["Zr", 0.5063, 0.8993, 0.5524], ["Zr", 0.0324, 0.8287, 0.1288], ["O", 0.1141, 0.0775, 0.4251], ["Zr", 0.0997, 0.6776, 0.8285], ["O", 0.3496, 0.4654, 0.8643], ["O", 0.3086, 0.2306, 0.4296], ["O", 0.3221, 0.8288, 0.0552], ["O", 0.8548, 0.864, 0.4006], ["O", 0.068, 0.5826, 0.4712], ["O", 0.7387, 0.5491, 0.0501], ["Si", 0.2337, 0.4062, 0.9013], ["O", 0.9358, 0.3979, 0.9276], ["O", 0.139, 0.6721, 0.6694], ["O", 0.5622, 0.491, 0.6019], ["Si", 0.8788, 0.8309, 0.8855], ["O", 0.626, 0.7567, 0.1473], ["Si", 0.8932, 0.8589, 0.5328], ["Si", 0.3169, 0.2978, 0.5477], ["O", 0.7722, 0.7776, 0.8212], ["Zr", 0.2991, 0.7772, 0.4003], ["O", 0.0077, 0.8264, 0.8267], ["O", 0.7484, 0.0662, 0.027], ["O", 0.9616, 0.9502, 0.2172], ["O", 0.4926, 0.453, 0.4008], ["O", 0.1237, 0.4993, 0.2095], ["O", 0.5646, 0.005, 0.1471], ["O", 0.5136, 0.0537, 0.6211], ["Si", 0.2422, 0.4866, 0.1476], ["O", 0.9741, 0.9655, 0.5569], ["O", 0.3178, 0.6163, 0.4004], ["Zr", 0.61, 0.3466, 0.5058], ["Si", 0.4632, 0.4428, 0.2658], ["O", 0.4093, 0.8364, 0.2561], ["O", 0.1433, 0.0894, 0.7829], ["O", 0.7858, 0.8638, 0.615], ["Si", 0.2326, 0.1864, 0.7559], ["Si", 0.6163, 0.2592, 0.2867], ["O", 0.6959, 0.3216, 0.9706], ["Si", 0.7117, 0.7826, 0.6961], ["O", 0.8686, 0.9688, 0.8672], ["O", 0.1282, 0.4812, 0.8464], ["Si", 0.8392, 0.3876, 0.31], ["O", 0.5204, 0.3257, 0.2196], ["O", 0.8605, 0.335, 0.1869], ["O", 0.2234, 0.2805, 0.8547], ["O", 0.9612, 0.1247, 0.9664], ["Zr", 0.2698, 0.0776, 0.3739], ["Zr", 0.5775, 0.8726, 0.2509], ["O", 0.963, 0.3987, 0.7044], ["O", 0.6865, 0.1832, 0.202], ["O", 0.8999, 0.8049, 0.0154], ["O", 0.2224, 0.2462, 0.6334], ["O", 0.2956, 0.6077, 0.1035], ["Zr", 0.8818, 0.3258, 0.5771], ["O", 0.9964, 0.7119, 0.2413], ["O", 0.4471, 0.2661, 0.5979], ["O", 0.3544, 0.1268, 0.7542], ["Zr", 0.0159, 0.5719, 0.3133], ["Si", 0.3953, 0.5932, 0.8383], ["O", 0.7581, 0.4613, 0.5411], ["O", 0.1568, 0.7874, 0.4823], ["O", 0.967, 0.184, 0.5673], ["O", 0.7062, 0.3539, 0.3426], ["O", 0.5868, 0.8309, 0.6868], ["Si", 0.3033, 0.8887, 0.1797], ["O", 0.1262, 0.7147, 0.0078], ["Si", 0.0824, 0.6941, 0.5469], ["Si", 0.8364, 0.0911, 0.9266], ["O", 0.9578, 0.5942, 0.8215], ["Si", 0.8681, 0.9671, 0.3111], ["O", 0.7472, 0.9754, 0.2406], ["Si", 0.6871, 0.0609, 0.1465], ["O", 0.1964, 0.8249, 0.2362], ["O", 0.9178, 0.3473, 0.4127], ["O", 0.7939, 0.1672, 0.8257], ["Zr", 0.0533, 0.0044, 0.8922], ["O", 0.2239, 0.4084, 0.0363], ["O", 0.3488, 0.9565, 0.4538], ["Zr", 0.5925, 0.6185, 0.0664], ["O", 0.4189, 0.7528, 0.5254], ["O", 0.5956, 0.8862, 0.4159], ["O", 0.7199, 0.2682, 0.6161], ["O", 0.2882, 0.6772, 0.8866], ["O", 0.4989, 0.6204, 0.9222], ["O", 0.2971, 0.021, 0.2122], ["O", 0.5716, 0.2119, 0.4044], ["Si", 0.6915, 0.5229, 0.6455], ["O", 0.7143, 0.4569, 0.7617], ["O", 0.5466, 0.2166, 0.7835], ["Si", 0.4694, 0.1593, 0.6894], ["O", 0.9558, 0.7434, 0.5633], ["O", 0.8941, 0.0792, 0.3845], ["O", 0.3318, 0.4317, 0.2328], ["Zr", 0.8149, 0.4048, 0.0415], ["O", 0.7138, 0.6546, 0.6495], ["O", 0.31, 0.4316, 0.5517], ["Zr", 0.408, 0.5673, 0.538], ["O", 0.4, 0.6098, 0.7062]]}, "structure_after_r2scan": {"lattice_angstrom": [[12.057, -0.101, -0.237], [-0.101, 12.155, -0.014], [-0.237, -0.014, 11.491]], "sites_fractional": [["Si", 0.9877, 0.0861, 0.4849], ["O", 0.8546, 0.4978, 0.24], ["Si", 0.2574, 0.707, 0.0223], ["Zr", 0.7051, 0.2925, 0.8109], ["Si", 0.9828, 0.4652, 0.8251], ["O", 0.1192, 0.9329, 0.0309], ["O", 0.52, 0.5538, 0.1834], ["Zr", 0.499, 0.8978, 0.5524], ["Zr", 0.0327, 0.8196, 0.1383], ["O", 0.1096, 0.0732, 0.4322], ["Zr", 0.0881, 0.6814, 0.8283], ["O", 0.3383, 0.4682, 0.8626], ["O", 0.3151, 0.2108, 0.4297], ["O", 0.3181, 0.8254, 0.0492], ["O", 0.8476, 0.8708, 0.402], ["O", 0.0497, 0.5871, 0.4776], ["O", 0.7307, 0.5566, 0.036], ["Si", 0.2244, 0.411, 0.9018], ["O", 0.9341, 0.4098, 0.9383], ["O", 0.1392, 0.6812, 0.6712], ["O", 0.5627, 0.4866, 0.6128], ["Si", 0.8779, 0.8373, 0.8879], ["O", 0.6294, 0.7611, 0.1527], ["Si", 0.8904, 0.8675, 0.5382], ["Si", 0.3271, 0.2839, 0.5479], ["O", 0.768, 0.7818, 0.8285], ["Zr", 0.298, 0.7669, 0.395], ["O", 0.0015, 0.8286, 0.8263], ["O", 0.7543, 0.0747, 0.0233], ["O", 0.9617, 0.9391, 0.222], ["O", 0.5072, 0.4634, 0.3962], ["O", 0.1325, 0.4955, 0.2255], ["O", 0.5659, 0.9965, 0.1265], ["O", 0.4891, 0.044, 0.636], ["Si", 0.2447, 0.4891, 0.1557], ["O", 0.9625, 0.9791, 0.5669], ["O", 0.3043, 0.6076, 0.4011], ["Zr", 0.6083, 0.3498, 0.5095], ["Si", 0.4749, 0.4515, 0.2567], ["O", 0.4083, 0.8367, 0.254], ["O", 0.1578, 0.086, 0.7927], ["O", 0.7855, 0.8599, 0.6192], ["Si", 0.2396, 0.1883, 0.7675], ["Si", 0.6152, 0.2629, 0.2807], ["O", 0.7041, 0.3277, 0.9771], ["Si", 0.709, 0.7809, 0.6971], ["O", 0.872, 0.9725, 0.8699], ["O", 0.1203, 0.4862, 0.8473], ["Si", 0.8419, 0.3736, 0.2949], ["O", 0.5375, 0.3441, 0.2056], ["O", 0.8559, 0.3032, 0.1796], ["O", 0.2103, 0.2873, 0.8558], ["O", 0.9758, 0.1163, 0.9793], ["Zr", 0.2618, 0.0638, 0.3781], ["Zr", 0.5742, 0.8778, 0.247], ["O", 0.9575, 0.3959, 0.7079], ["O", 0.6681, 0.1756, 0.1993], ["O", 0.9011, 0.8043, 0.0203], ["O", 0.234, 0.2356, 0.6349], ["O", 0.2911, 0.6106, 0.1121], ["Zr", 0.8808, 0.3336, 0.5697], ["O", 0.9995, 0.6944, 0.244], ["O", 0.4547, 0.2584, 0.6076], ["O", 0.3665, 0.1497, 0.7871], ["Zr", 0.0094, 0.5529, 0.3134], ["Si", 0.3815, 0.5933, 0.8339], ["O", 0.7535, 0.4662, 0.54], ["O", 0.1576, 0.7829, 0.4736], ["O", 0.9655, 0.1969, 0.5559], ["O", 0.7183, 0.3405, 0.3464], ["O", 0.5867, 0.8282, 0.6862], ["Si", 0.3014, 0.8871, 0.1754], ["O", 0.1227, 0.7117, 0.0102], ["Si", 0.0788, 0.7016, 0.5444], ["Si", 0.8501, 0.0946, 0.9314], ["O", 0.9508, 0.5942, 0.8133], ["Si", 0.8655, 0.9675, 0.3071], ["O", 0.7462, 0.9777, 0.2333], ["Si", 0.6836, 0.0603, 0.1369], ["O", 0.1991, 0.8205, 0.2346], ["O", 0.9298, 0.3791, 0.4047], ["O", 0.8192, 0.1786, 0.8298], ["Zr", 0.06, 0.002, 0.8971], ["O", 0.2177, 0.4141, 0.0408], ["O", 0.3398, 0.9429, 0.4577], ["Zr", 0.5944, 0.6293, 0.0582], ["O", 0.4313, 0.744, 0.51], ["O", 0.5906, 0.9068, 0.4174], ["O", 0.7267, 0.272, 0.6111], ["O", 0.2781, 0.6726, 0.8846], ["O", 0.4891, 0.6256, 0.915], ["O", 0.2936, 0.0153, 0.2108], ["O", 0.5589, 0.2267, 0.3984], ["Si", 0.6929, 0.5235, 0.6509], ["O", 0.7256, 0.4562, 0.7672], ["O", 0.5742, 0.1993, 0.7879], ["Si", 0.4733, 0.1556, 0.7056], ["O", 0.9612, 0.7598, 0.5653], ["O", 0.8941, 0.0813, 0.3765], ["O", 0.3433, 0.4334, 0.2318], ["Zr", 0.817, 0.4199, 0.0534], ["O", 0.7106, 0.654, 0.6535], ["O", 0.3256, 0.4146, 0.5385], ["Zr", 0.4086, 0.5597, 0.5312], ["O", 0.3851, 0.6075, 0.6969]]}, "run_times": ["r²SCAN and HSE06 on the channel's crystal in our DFT code (8 atoms): 44 s on 16 vCPUs (Intel Xeon).", "melt, quench and vibrations of the glass with PET-MAD, 6 runs (105 atoms): 914 to 1,838 s each on 4 vCPUs (AMD EPYC, Intel Xeon).", "r²SCAN relaxation of the glass in our DFT code, 6 runs (105 atoms): 167 to 313 s each on 16 vCPUs (AMD EPYC).", "levels of the glass in our DFT code, once with HSE06 and twice with dielectric-dependent PBE0, 6 runs (105 atoms): 193 to 270 s each on 16 vCPUs (AMD EPYC).", "melt and quench of the insulator on the channel with PET-MAD, 10 runs (239 atoms): 1,004 to 1,331 s each on 16 vCPUs (AMD EPYC).", "r²SCAN relaxation of the stack in our DFT code, 10 runs (239 atoms): 202 to 715 s each on 16 vCPUs (AMD EPYC, Intel Xeon)."]}